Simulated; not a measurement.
{"formula": "PbZr2O2", "space_group": "I4/mmm", "property": "optical response and colour of a metal", "method": {"name": "r²SCAN", "program": "dft", "known_error": "In our tests on 21 metals, its reflectance near 633 nm missed the measured one by 4 percentage points in the median, but by 19 to 28 in copper, TiN and AuAl₂, and in an earlier test by 38 in VN."}, "notes": ["The spectrum is that of independent particles, without local fields or spin–orbit coupling. The free electrons' damping isn't calculated, but taken as 0.1 eV. The transitions between bands are smeared by 0.1 eV, and their lifetimes, which would smooth peaks and dips, are left out.", "A reflectance is a flat surface's at normal incidence, and the colour is that of its mirror reflection in daylight. They and ε are means over polarisations. The film is free-standing and has that mean ε, and the sunlight is AM1.5G. The sphere is far smaller than the wavelength, and a value for a range is a mean over photon energy. The dip is the lowest clear local minimum from 390 to 750 nm, and its place is only rough.", "The lowest plasmon is taken as the first energy at which ε₁ rises through zero with an ε₂ under 2, or under 5 if that zero is sharp. The strongest peak of energy loss can lie far higher. Over 8 eV ε₁ often grazes zero, so the plasmon can be many eV wide, and another zero could have counted. Its energy hasn't been tested against measurement."], "values": {"unscreened_plasma_energy_of_free_electrons_eV": 4.07, "least_unscreened_plasma_energy_over_polarisations_eV": 1.48, "polarisation_of_plasmon_and_onset": "across c", "lowest_plasmon_eV": 14.68, "interband_onset_eV": null, "reflectance_percent": {"450 nm": 46, "550 nm": 36, "633 nm": 32, "650 nm": 31}, "permittivity_at_633_nm": {"ε1": 6.8, "ε2": 8.0}, "dip_in_reflectance": {"wavelength_nm": 660, "reflectance_percent": 31}, "interband_ε2": {"0.5 eV": 17, "0.75 eV": 20, "1 eV": 14, "1.25 eV": 13, "1.5 eV": 11, "2 eV": 7.9, "3 eV": 15, "5 eV": 6.3}, "colour_CIELAB": {"L*": 67, "a*": -1, "b*": -11, "C*": 11}, "sunlight_absorbed_by_an_opaque_piece_percent": 53, "daylight_through_a_10_nm_film_percent": 39, "width_of_hyperbolic_range_eV": 0.28, "absorption_of_a_small_sphere_in_water_um2_per_um3": {"400 to 700 nm": 11, "700 to 1350 nm": 9.6}, "mean_interband_ε2_from_800_to_2500_nm": 15}, "structure": {"cell": {"a": 3.691, "c": 11.971}, "sites": [["Pb", "2a", 0, 0, 0], ["Zr", "4e", 0, 0, 0.3458], ["O", "4d", 0, 0.5, 0.25]], "relaxed_in": "r²SCAN", "starting_structure": "a calculated one from the Alexandria database"}, "ground_state": {"method": "r²SCAN", "program": "dft", "energy_above_hull_meV_per_atom": 106, "magnetic_order": "none"}, "notes_on_the_results": {"notes": ["The free electrons' plasma energy is 4.07 eV (4.9 across c and 1.5 along c). The plasmon is given for light polarised across c, where the crystal conducts best. That polarisation's ε₁ first rises through zero at 1.72 eV, but with an ε₂ of 6.9 that is too damped to count as a plasmon. The lowest zero that is sharp, or has little loss, is the plasmon at 14.68 eV. By axis, the lowest plasmons are: none under 8 eV (a zero at 1.72 eV is too damped) across c and 6.70 eV (a zero at 0.30 eV is too damped) along c.", "Up to 8 eV, the mean ε₂ of the transitions between bands has local peaks of 21 at 0.7 eV and 17 at 2.7 eV. For light polarised across c, the ε₂ of the transitions between bands is already over 1 at 0.3 eV, the lowest energy that is looked at, so no onset is given. A clear window, in which it stays under 1 just above the plasmon, is looked for only where the plasmon lies under 5 eV.", "At 633 nm, depending on the polarisation, it reflects 29% across c and 38% along c, a contrast of 9 points.", "Between 0.5 and 5 eV, a small sphere of it in water absorbs with its most prominent peak at 4.32 eV, where its cross-section for each volume is 63 μm² per μm³ and ε is −1.8 + 5.2i for the polarisation that absorbs most. The sphere's plasmon needs ε₁ near −3.5 and a small ε₂.", "From 0.34 eV to 0.62 eV the crystal is hyperbolic: ε₁ is negative for one polarisation and positive for another, and in both larger in size than ε₂. The loss matters least at 0.38 eV, where ε is −113 + 56i across c and 9.2 + 3.9i along c. Its lower end is set by the positive ε₁, and just beyond it ε is 4.3 + 5.6i along c. Its upper end is set by the negative ε₁, and just beyond it ε is −36 + 36i across c."]}, "run_times": {"this_property": ["r²SCAN single point with independent-particle optics (5 atoms, 800 k-points, 36 empty bands): 2.0 min on 4 vCPUs (AMD EPYC)."]}}